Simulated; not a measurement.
{"material": "amorphous Fe₇₃B₂₂Si₅", "nominal_atomic_percent": {"B": 22.0, "Fe": 73.0, "Si": 5.0}, "how_its_cells_were_made": "The learned potential PET-OMat-S 1.0 cooled 4 melts of about 100 atoms (starting temperature 2400 to 2500 K) at 65 to 70 K/ps, with its pressure corrected to DFT's, to 45% of their starting temperature, and then to 300 K in a few ps. VASP, in r²SCAN at one k-point, with collinear spin from a ferromagnetic start, then relaxed each glass's atoms and volume at 0 K. So fast a quench leaves more disorder than a real glass has, and the composition may really crystallise or unmix.", "cell": "Number 4 of 4. One cell's values scatter about the glass's.", "atoms_in_the_cell": {"B": 22, "Fe": 73, "Si": 5}, "structure": {"method": "A learned potential's quench, relaxed in r²SCAN by VASP.", "cubic_cell_side_angstrom": 10.125, "positions_angstrom": {"B": [[5.36, 5.33, 3.28], [7.14, 1.94, 4.67], [7.48, 1.17, 0.57], [2.2, 6.27, 1.88], [8.46, 4.95, 4.57], [4.0, 9.78, 5.31], [6.9, 3.01, 0.57], [1.23, 7.33, 8.25], [6.53, 0.66, 7.65], [2.89, 9.16, 0.49], [0.26, 10.03, 3.36], [9.39, 4.8, 1.13], [2.8, 0.94, 7.93], [7.01, 7.11, 6.08], [0.1, 0.18, 6.77], [8.3, 6.18, 0.84], [9.19, 2.7, 8.57], [4.85, 7.02, 3.52], [0.67, 3.14, 4.11], [6.51, 7.96, 8.93], [7.97, 3.37, 7.44], [10.02, 6.53, 7.36]], "Fe": [[2.61, 2.58, 3.61], [7.38, 5.03, 6.27], [1.75, 3.37, 5.98], [0.64, 3.68, 9.71], [6.91, 4.75, 1.74], [6.67, 7.37, 1.97], [2.73, 2.89, 8.7], [4.34, 3.68, 4.81], [9.68, 8.59, 7.68], [3.22, 7.78, 4.76], [6.69, 3.92, 4.13], [3.47, 1.62, 5.98], [7.18, 2.15, 2.5], [5.91, 0.44, 5.71], [7.16, 2.18, 8.87], [9.73, 4.48, 7.4], [2.39, 10.04, 4.0], [3.24, 5.48, 3.4], [5.07, 1.48, 3.78], [6.31, 9.91, 9.52], [9.27, 0.2, 1.34], [1.12, 7.1, 3.65], [8.19, 4.43, 9.48], [1.25, 7.39, 6.14], [0.82, 1.82, 7.65], [8.99, 3.09, 5.46], [4.5, 8.02, 9.57], [6.27, 2.76, 6.3], [9.06, 3.52, 3.04], [5.42, 1.55, 1.0], [8.56, 0.75, 3.87], [5.05, 9.16, 3.52], [7.99, 6.62, 8.0], [0.75, 1.72, 2.44], [3.3, 7.99, 2.25], [3.29, 7.25, 7.38], [5.62, 6.77, 7.59], [8.14, 8.18, 0.01], [0.33, 6.81, 1.37], [2.3, 7.15, 10.05], [9.91, 6.21, 9.38], [3.21, 0.62, 1.99], [7.27, 8.87, 7.24], [1.34, 0.88, 10.09], [3.97, 4.26, 7.14], [4.87, 1.87, 8.06], [7.04, 9.87, 2.16], [4.92, 3.64, 10.06], [6.38, 6.13, 9.91], [5.32, 8.15, 5.65], [5.02, 5.84, 5.42], [6.96, 6.46, 4.1], [2.08, 9.66, 6.38], [1.26, 9.13, 1.85], [4.65, 3.55, 2.35], [4.48, 6.01, 1.36], [2.54, 4.82, 0.48], [9.01, 2.59, 0.75], [8.95, 0.49, 8.94], [2.16, 9.19, 8.63], [8.34, 0.98, 6.46], [6.13, 4.41, 8.17], [3.8, 0.64, 9.72], [8.95, 5.96, 2.92], [9.87, 9.09, 5.16], [4.48, 9.58, 7.5], [8.99, 6.88, 5.51], [1.06, 4.46, 2.34], [7.39, 8.84, 4.58], [0.64, 1.3, 5.04], [1.78, 5.29, 8.03], [0.41, 5.05, 4.85], [9.02, 8.34, 2.91]], "Si": [[4.97, 9.33, 1.23], [2.64, 5.57, 5.65], [0.26, 8.7, 9.93], [4.08, 5.65, 9.07], [2.72, 2.63, 1.01]]}}, "density": {"method": "The volume that VASP's r²SCAN gave after the learned potential's quench.", "known_error": "Against 31 measured amorphous metals it was 3% high on average, and its root-mean-square error in a change was 9%.", "g_per_cm3": 7.13}}